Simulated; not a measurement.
{"formula": "HoAuGe", "space_group": "P6_3mc", "property": "phonon-limited electrical resistivity", "method": {"name": "An attempt at harmonic phonons and their coupling to the electrons by linear response in r²SCAN, without spin–orbit coupling, and then at the Boltzmann equation, whose result our own script scales to the converged plasma energy", "program": "our DFT code"}, "notes": ["Our DFT code relaxed the crystal again in r²SCAN, where its volume is the same. Linear response gave its harmonic phonons and their coupling to the electrons, on a mesh that stands for a supercell 13 Å wide. The electrons' smearing of 0.4 eV, with which the phonons were calculated, can hide a weak charge-density wave. For the sums over the Fermi surface, the phonons and their coupling were interpolated onto a much denser mesh.", "The 4f moments of Ho, which would scatter the carriers too, are left out. Spin–orbit coupling is left out, which may matter with Au.", "The remaining notes are on the crystal's structure and ground state.", "Ho is calculated as trivalent, with its 4f electrons held in the core, so their moment and levels are left out. Its PAW file is pslibrary's, regenerated with an added f projector that was set by agreement with VASP.", "The ground state's values with spin–orbit coupling are our DFT code's without it, plus the changes that VASP finds in r²SCAN, since our DFT code can't add it with our PAW files that hold 4f electrons in the core."], "caution": "Some of these results are doubtful; see the notes after them.", "structure": {"cell": {"a": 4.416, "c": 7.282}, "sites": [["Ho", "2a", 0, 0, 0], ["Au", "2b", "1/3", "2/3", 0.2083], ["Ge", "2b", "1/3", "2/3", 0.7927]], "relaxed_in": "r²SCAN", "starting_structure": "a measured one from the Crystallography Open Database"}, "values": {"resistivity_300K_microohm_cm": null}, "ground_state": {"method": "r²SCAN", "program": "our DFT code", "energy_above_hull_meV_per_atom": 0, "magnetic_order_without_4f_moments": "none"}, "notes_on_the_results": {"notes": ["No value is given. It is a semimetal or a poor metal, with a plasma energy of 1.1 eV in r²SCAN, whose few carriers depend too much on the functional and the mesh.", "The run's numbers follow all the same. They may be far off.", "By the Boltzmann equation, phonons give a perfect crystal 65.2 μΩ cm at 300 K, as the inverse of its mean conductivity. It is 50.8 in the plane of a and b, and 150 along c.", "Carriers, in r²SCAN: a plasma energy of 1.14 eV, 0.14 states per eV per atom at the Fermi level, and a root mean square speed of 0.27 × 10⁶ m/s. The plasma energy is a root mean square over directions. It is 1.28 in the plane of a and b, and 0.794 along c.", "Scattering: λ = 0.21, and λ_tr = 0.27 with each collision counted by how much it turns the current. Half of λ_tr comes from phonons under 8.6 meV. The lifetime, by Drude's formula, is 57.6 fs.", "In μΩ cm, the resistivity is 1207 λ_tr over the square of the plasma energy in eV, times 0.98 for how fully 300 K excites the phonons, and times 0.27 for the rest: the current favours the states that scatter least, and the bands change within kT of the Fermi level. With only the temperature and the phonons' excitation changed, as in Ziman's formula, it rises by 0.344% per K at 300 K, and falls to 13.8 μΩ cm at 77 K, where that formula errs high. Half of the resistivity at 77 K comes from phonons under 8.1 meV.", "The mean free path, weighted by the current, is 76.8 nm. A square wire 8 nm wide along the best of three directions at right angles would have 303 μΩ cm, if its walls scatter every electron diffusely. Wires in other directions may differ: in our two tests on cubic metals, they gave up to 7% more in NiAl, and about twice as much in ReO₃.", "By Drude's formula, the resistivity is scaled from the plasma energy on the Fermi surface's mesh to the converged one. The mean free path isn't scaled, and its change with the mesh isn't given. With an eighth of the points on the mesh for the Fermi surface, the resistivity comes out 8% lower, and changes by up to 10% along single directions, and the wire's differs by 1%. The density of states on the mesh for the Fermi surface is 3% above the converged one, so λ is probably about as much too high. The figure that is given for the states at the Fermi level is the converged one, and not the mesh's. The phonons' own mesh wasn't refined. At q = (0.5, 0, 0) and q = (0.5, 0, 0.5) in the reciprocal axes of the cell that is given, where a distortion would double the primitive cell, the phonons are merely interpolated, so an instability there could be missed.", "The remaining notes are on the crystal's structure and ground state.", "Learned potentials relaxed some other structures of this formula and put them higher, and DFT didn't calculate them, so one may still be lower."], "on_the_method": {"known_error": "In our tests it gave 0.35 to 1.6 times the measured resistivities of 37 compounds, and typically 0.85 times, but no crystal in those tests has 4f moments. Those runs had passed the checks that this one failed."}}, "run_times": {"this_property": ["Our DFT code, r²SCAN single point, 2 runs (6 atoms): 6 s (100 k-points) and 14 s (847 k-points) on 4 vCPUs (AMD EPYC).", "Our DFT code, r²SCAN relaxation (6 atoms, 405 k-points, 2 steps): 7 s on 4 vCPUs (AMD EPYC).", "Our DFT code, r²SCAN DFPT electron–phonon coupling with its ground state, Boltzmann resistivity and Eliashberg equations (6 atoms, 486 k-points, 18-point q-mesh, 3,888-point fine k- and q-mesh): 19 min on 60 vCPUs (Intel Xeon).", "Together these used 19 vCPU-hours."]}}